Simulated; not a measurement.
{"formula": "Pd2CuAg6", "space_group": "C2/m", "property": "orbital make-up of the electronic states", "method": {"name": "r²SCAN, with Löwdin's projections of the states", "program": "our DFT code", "known_error": "In our tests on 61 crystals, our DFT code and VASP agreed within 0.05 eV on a centre and 1 point on a share nine times in ten, but another choice of orbitals often changes a share by 10 to 60% of itself, and typically moves a centre by 0.1 eV, or by 0.3 for an early metal's d and 0.7 for a metal's p."}, "notes": ["Our DFT code projects the states on free atoms' orbitals, made orthogonal by Löwdin's method, and our own script averages over energy, so counts and shares are approximate.", "A shell's centre is the mean energy of the middle 80% of its filled states, over all its element's atoms, and its marks are the means around their 10% and 90% points. Its count includes its share of the bonds, so a formally empty shell has one too.", "Energies are from the Fermi level, and states are counted down to −12 eV. A shell may have gaps between its marks, so its centre is a mean and needn't be a level. Weight in a distant band can pull a mark far out, and the centre too.", "Densities of states are of both spins, and are converged to about 5%, except beside narrow peaks and in dips. Those at the Fermi level are averaged over about 0.1 eV, so beside a steep edge they take in its tail."], "caution": "Some of these results are doubtful; see the notes after them.", "values": {"filled_shells": {"Pd 4d": {"electrons_per_atom": 9.5, "centre_eV": -2.15, "lower_mark_eV": -4.6, "upper_mark_eV": -0.9}, "Cu 3d": {"electrons_per_atom": 9.9, "centre_eV": -2.37, "lower_mark_eV": -3.7, "upper_mark_eV": -1.9}, "Ag 4d": {"electrons_per_atom": 9.9, "centre_eV": -4.73, "lower_mark_eV": -6.0, "upper_mark_eV": -3.0}}, "states_at_the_fermi_level_per_eV_per_atom": 0.29, "mean_states_per_eV_per_atom_in_ranges_from_the_fermi_level": {"−1.5 to 0 eV": 0.64, "−0.3 to 0 eV": 0.3, "0 to 0.3 eV": 0.29, "0 to 1.5 eV": 0.27}, "shares_at_the_fermi_level_percent": {"Pd 4d": 26, "Ag 4d": 10, "Cu 3d": 3, "the rest": 62}, "states_at_the_fermi_level_per_eV_per_atom_of_its_element": {"Pd 4d": 0.33, "Cu 3d": 0.07, "Ag 4d": 0.044}}, "structure": {"cell": {"a": 8.962, "b": 4.016, "c": 8.486, "beta": 108.67}, "sites": [["Pd", "4i", 0.3337, 0, 0.4444], ["Cu", "2a", 0, 0, 0], ["Ag", "4i", 0.0018, 0, 0.3329], ["Ag", "4i", 0.3334, 0, 0.1089], ["Ag", "4i", 0.3353, 0, 0.7792]], "relaxed_in": "r²SCAN", "starting_structure": "a calculated one from the Alexandria database"}, "ground_state": {"method": "r²SCAN", "program": "our DFT code", "energy_above_hull_meV_per_atom": 62, "magnetic_order": "none"}, "notes_on_the_results": {"notes": ["Within 1.5 eV of the Fermi level the density of states, per eV and atom and averaged over about 0.1 eV, is highest (1.24) at −1.15 eV. Within 1.5 eV of the Fermi level it is lowest (0.25) at the upper end of that range.", "The rest of the states lies in shells that aren't named, such as most elements' outer s, or in no orbital, as between the atoms. At the Fermi level it is so large that the named shells are a poor description. Most metals' empty p shells aren't projected on, so their neighbours' counts and shares take in part of that weight."]}, "run_times": {"this_property": ["Our DFT code, r²SCAN single point with density of states (9 atoms, 10×10×10 k-mesh, 19×19×19 k-mesh for the density of states): 2.3 min on 16 vCPUs (Intel Xeon)."]}}